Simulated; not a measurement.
{"formula": "Sc4MgGa5", "space_group": "P4/mmm", "property": "pair of antisites", "of": {"defect": "Mg and Sc on each other's sites", "charge": 0}, "method": {"name": "r²SCAN supercell, relaxed in a fixed cell", "program": "dft", "known_error": "It wasn't checked against measurement; in our tests larger cells changed it by up to 0.52 eV, and may change it by more where the two atoms aren't neighbours or leave their sites."}, "notes": ["Two nearby atoms of unlike elements, from among Ga, Mg and Sc, were exchanged in a supercell of 80 atoms that repeats every 9.4 Å, and all atoms were relaxed in the fixed cell.", "An element's sites are numbered in the order in which the structure lists them."], "values": {"energy_to_exchange_two_nearby_atoms_eV": -0.74}, "structure": {"cell": {"a": 3.339, "c": 16.697}, "sites": [["Sc", "2g", 0, 0, 0.1961], ["Sc", "2g", 0, 0, 0.3996], ["Mg", "1a", 0, 0, 0], ["Ga", "1d", 0.5, 0.5, 0.5], ["Ga", "2h", 0.5, 0.5, 0.0955], ["Ga", "2h", 0.5, 0.5, 0.2998]], "relaxed_in": "r²SCAN", "starting_structure": "a calculated one from the Alexandria database"}, "ground_state": {"method": "r²SCAN", "program": "dft", "energy_above_hull_meV_per_atom": 96, "magnetic_order": "none"}, "notes_on_the_results": {"notes": ["The cheapest pair is Mg–Sc2 (6.67 Å), whose exchange takes −0.74 eV. Since that is below zero, the crystal is lower with some atoms exchanged than in this order.", "The mean distance to the atoms that were nearest to each site goes from 2.85 to 2.87 Å with Sc on Mg's site (8 Ga) and from 2.89 to 2.89 Å with Mg on Sc2's site (8 Ga).", "A learned potential (PET-OMat) gave DFT its first guesses, and found no other low minimum by pushing the atoms around this pair, leaving aside any in which it goes back. Also relaxed: Mg–Sc2 (7.46 Å), 0.04 eV higher; Mg–Sc1 (3.27 Å), 0.10 eV higher. Further pairs were relaxed only with that potential, which puts Ga2–Mg (2.85 Å), Ga3–Mg (5.54 Å), Ga2–Sc1 (2.90 Å) and 5 more higher, though it can misrank them."]}, "run_times": {"this_property": ["The learned potential PET-OMat, relaxations of a supercell with an antisite pair (80 atoms, 11 defect positions): 42 s on 16 vCPUs (AMD EPYC).", "r²SCAN relaxation in a fixed cell, 4 runs (80 atoms, 18 k-points): from 35 s to 58 s (both of those: 4 steps) on 16 vCPUs (AMD EPYC), summing to 2.9 min.", "r²SCAN single point, 9 runs (80 atoms): from 69 s (100 k-points) to 8.8 min (18 k-points, spin-polarised) on 16 vCPUs, summing to 36 min.", "r²SCAN single point, 2 runs (10 atoms): 6 s (144 k-points) and 14 s (800 k-points) on 4 vCPUs (AMD EPYC).", "Together these used 11 vCPU-hours.", "Its runs, timed or not, include those on the perfect crystal."]}}